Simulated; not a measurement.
{"material": "amorphous SiO₂/largely crystalline HfO₂ with an oxide layer of 50% La and 50% Zr", "family": "dipole layers between amorphous silica and largely crystalline hafnia", "design": {"dopant": "Zr", "codopant": "La", "share": 50}, "added_cations_1e14_per_cm2": {"La": 3.63, "Zr": 3.63}, "method": "Learned potentials made this structure. NEP89 quenched the two films, and PET-MAD relaxed them, and then, with every mass set to 25 u, melted the middle of the stack at 5000 K, held it at 3200 K for 4.5 ps, cooled it to 1400 K in 9 ps and then to 100 K, and relaxed it. r²SCAN at 500 eV (PAW, Γ point, dipole correction) then relaxed it for up to 12 steps, towards 0.12 eV/Å. Atoms tagged 0 stayed where the potentials put them, and those tagged 2 moved as one body. The undoped stacks' and crystalline oxides' values were calculated beforehand in the DFT code, with the same PAW files. A threshold shift is the vacuum step of a blank, which is the same stack with a layer of HfO₂, less this stack's.", "check_against_measurements": "This method missed its check: for six elements, differences between mean shifts were 0.32 V off, where 0.25 was allowed and predicting no change gives 0.44. That supports a large change's direction, and not its size. The other quantities are unchecked. No measured shift was compared for Zr.", "limits": "There is no silicon channel, gate metal or fixed charge, and the layer was put at the interface by hand. The potentials have no explicit long-range electrostatics. PET-MAD's energies favour large dipoles more than r²SCAN's do, so it probably exaggerates differences between layers. The slab's free faces can set its gap. The melt's height is fixed by an assumed volume for each oxide, which the added thickness mostly repeats.", "note": "This is one small glass. Its step scatters from glass to glass by 0.6 to 1.2 V, depending on the layer, so only the mean of many is a prediction. A state's shares are as the DFT code divides it among the atoms, and another division would give other shares.", "zero_of_the_shifts": "The blank only adds HfO₂ to HfO₂, which should shift nothing, yet its vacuum step lies 0.26 ± 0.05 V from that of the stack with no layer, for an unknown cause. So the zero of these shifts is unsure by about that much, and those from the blank were mostly more negative than the measured ones.", "threshold_shift_of_all_cells_V": {"mean": -0.437, "standard_error": 0.067, "cells": 128, "mean_from_the_stack_with_no_layer": -0.173}, "r2SCAN": {"vacuum_step_hafnia_less_silica_eV": -1.122, "slab_gap_eV": 4.375, "highest_filled_state_shares": {"Si": 0.0, "O": 0.95, "Hf": 0.05, "Zr": 0.0, "La": 0.0}, "lowest_empty_state_shares": {"Si": 0.0, "O": 0.37, "Hf": 0.42, "Zr": 0.03, "La": 0.18}, "threshold_shift_V": -0.145, "largest_force_left_eV_per_angstrom": 0.084, "dopants": {"La": {"effective_coordination_number": 5.45, "oxygen_bond_angstrom": 2.436, "share_of_its_oxygens_on_Si": 0.42, "share_of_its_oxygens_on_Hf": 0.71}, "Zr": {"effective_coordination_number": 5.05, "oxygen_bond_angstrom": 2.064, "share_of_its_oxygens_on_Si": 0.28, "share_of_its_oxygens_on_Hf": 0.72}}, "Si_O_Si_bridges": 42, "oxygens_on_one_Si": 12, "O_O_bonds": 0}, "structure_from_the_learned_potentials": {"cell_angstrom": [10.5, 10.5, 29.0], "elements": "Si O Si O O O O O O Si O O Si O O O Si O O O Si O O O Si O O O O O Si O Si Si Si Si Si Si O O O O O Si Si O O O Si O O Si O Si Si O O Si O Si O O O O Si O O O O O Si O O O O Hf O O O O Hf O O Hf O Hf Hf O O O O O Hf O Hf O Hf O Hf Hf Hf O Hf O Hf O Hf O Hf O O Hf O O Hf O Hf O O O O O O Hf Hf Hf Hf O O O O Hf O O O O O O O O O Hf O O O O Zr O O O La O Zr O La La O O O O La Zr O O Zr O", "tags": "1101011001111011100000001111101011110001110010010010100110011011100100011222211212221212111121121112121222112221121122111211122112222222111122121111111111111111111111", "positions_angstrom": [[9.02, 4.304, 12.838], [8.194, 4.528, 14.242], [9.562, 9.841, 6.362], [10.394, 8.696, 11.95], [8.583, 8.67, 5.754], [8.175, 1.057, 15.067], [1.632, 1.78, 12.152], [3.155, 3.699, 7.917], [9.185, 4.072, 5.657], [4.031, 5.245, 11.337], [2.465, 0.597, 9.739], [0.019, 0.485, 10.557], [7.593, 8.472, 9.546], [2.905, 9.26, 7.649], [4.007, 9.093, 9.965], [4.886, 1.126, 14.609], [2.643, 9.552, 9.234], [1.441, 1.63, 7.352], [7.373, 2.01, 5.836], [2.531, 6.176, 7.367], [7.741, 3.559, 6.288], [5.068, 5.57, 7.646], [2.299, 7.861, 5.426], [6.284, 1.317, 8.108], [1.735, 0.944, 13.603], [1.264, 2.825, 9.677], [9.125, 8.953, 9.645], [4.85, 1.006, 10.847], [7.814, 0.286, 12.568], [8.574, 0.166, 7.378], [7.85, 10.254, 14.134], [7.752, 3.458, 7.943], [5.171, 9.889, 10.763], [6.983, 2.489, 9.001], [5.19, 2.547, 11.132], [7.862, 1.749, 11.822], [7.122, 0.737, 6.851], [2.515, 6.272, 5.749], [0.587, 4.054, 7.372], [2.562, 10.072, 13.314], [5.788, 3.249, 9.791], [3.584, 5.508, 9.797], [2.121, 0.061, 5.448], [1.067, 1.28, 5.783], [7.058, 6.28, 11.788], [4.037, 5.784, 5.272], [10.129, 0.573, 5.449], [1.29, 8.804, 9.717], [3.575, 5.255, 8.201], [0.416, 9.106, 6.873], [8.973, 2.684, 12.514], [7.108, 8.424, 6.452], [7.266, 6.997, 13.234], [5.492, 5.781, 6.086], [1.964, 9.177, 6.323], [6.568, 9.655, 9.977], [5.227, 9.346, 12.261], [1.657, 3.068, 8.089], [7.347, 8.009, 8.012], [1.335, 1.437, 10.546], [7.331, 7.229, 10.528], [6.373, 9.893, 6.293], [2.974, 5.784, 12.388], [4.037, 3.561, 11.656], [10.442, 9.331, 10.49], [0.985, 2.749, 5.074], [1.237, 5.369, 5.201], [7.902, 1.824, 10.199], [6.233, 7.219, 5.82], [6.572, 4.59, 5.76], [0.334, 4.105, 5.772], [8.131, 5.049, 11.69], [2.428, 5.89, 15.481], [2.354, 8.188, 22.105], [0.591, 3.254, 23.92], [4.103, 7.074, 22.392], [5.849, 5.667, 21.906], [0.722, 1.854, 20.171], [4.049, 1.624, 20.314], [7.607, 0.447, 23.857], [5.581, 0.581, 19.497], [4.099, 3.258, 23.919], [0.598, 0.445, 23.863], [4.097, 1.823, 22.394], [7.475, 3.275, 16.905], [0.603, 7.071, 22.399], [8.999, 5.69, 19.678], [7.595, 3.257, 23.916], [8.38, 9.948, 17.418], [8.988, 9.186, 14.592], [4.558, 5.622, 18.131], [4.761, 8.023, 17.423], [9.346, 4.407, 23.493], [2.121, 7.042, 17.9], [5.796, 7.094, 19.14], [2.342, 0.411, 21.908], [8.22, 2.24, 18.442], [1.914, 4.391, 19.151], [6.502, 9.304, 16.956], [2.345, 4.406, 23.494], [2.3, 0.629, 19.844], [5.847, 2.938, 22.098], [2.308, 6.144, 19.77], [4.096, 5.698, 23.86], [0.593, 1.82, 22.391], [4.109, 8.506, 23.92], [5.836, 4.094, 17.831], [0.491, 6.787, 20.308], [5.848, 4.408, 23.488], [7.603, 8.507, 23.918], [5.854, 8.191, 22.097], [4.29, 6.433, 16.14], [9.36, 3.685, 19.176], [9.346, 5.667, 21.913], [0.821, 2.955, 18.344], [4.352, 7.765, 14.711], [9.356, 9.659, 23.489], [9.357, 8.188, 22.105], [7.051, 5.399, 18.898], [3.307, 9.951, 16.042], [4.118, 7.048, 20.262], [0.608, 8.504, 23.926], [6.506, 9.577, 14.809], [3.739, 1.424, 16.264], [9.851, 0.061, 16.09], [7.598, 1.823, 22.387], [5.856, 9.656, 23.489], [7.799, 7.286, 20.262], [3.732, 9.913, 19.052], [5.85, 0.414, 21.906], [7.594, 5.699, 23.866], [7.603, 7.074, 22.393], [4.1, 0.447, 23.862], [2.344, 2.935, 22.108], [9.352, 0.414, 21.902], [2.339, 5.662, 21.91], [9.889, 6.598, 15.184], [0.718, 9.108, 16.393], [0.601, 4.083, 16.669], [7.728, 0.861, 19.877], [0.597, 5.696, 23.87], [2.354, 9.656, 23.494], [1.089, 9.65, 19.113], [9.345, 2.941, 22.1], [2.387, 2.0, 14.679], [9.922, 1.567, 17.496], [2.465, 9.028, 17.656], [5.55, 5.7, 11.648], [7.218, 7.46, 16.698], [6.413, 9.12, 19.074], [9.083, 9.392, 19.726], [0.364, 0.457, 14.288], [7.798, 6.461, 15.064], [4.621, 3.214, 16.454], [0.687, 8.329, 13.911], [6.506, 2.899, 14.814], [5.499, 0.616, 17.416], [6.413, 2.489, 12.249], [5.955, 5.352, 15.661], [9.723, 6.423, 18.06], [2.02, 4.26, 13.742], [4.468, 9.619, 14.061], [6.191, 2.604, 19.078], [0.037, 4.757, 12.947], [0.61, 6.025, 16.67], [2.315, 1.608, 17.891]]}, "structure_after_r2SCAN": {"cell_angstrom": [10.5, 10.5, 29.0], "elements": "Si O Si O O O O O O Si O O Si O O O Si O O O Si O O O Si O O O O O Si O Si Si Si Si Si Si O O O O O Si Si O O O Si O O Si O Si Si O O Si O Si O O O O Si O O O O O Si O O O O Hf O O O O Hf O O Hf O Hf Hf O O O O O Hf O Hf O Hf O Hf Hf Hf O Hf O Hf O Hf O Hf O O Hf O O Hf O Hf O O O O O O Hf Hf Hf Hf O O O O Hf O O O O O O O O O Hf O O O O Zr O O O La O Zr O La La O O O O La Zr O O Zr O", "tags": "1101011001111011100000001111101011110001110010010010100110011011100100011222211212221212111121121112121222112221121122111211122112222222111122121111111111111111111111", "positions_angstrom": [[9.089, 4.356, 12.665], [8.378, 4.614, 14.121], [9.562, 9.841, 6.362], [10.426, 8.654, 11.905], [8.583, 8.67, 5.754], [8.264, 1.018, 14.907], [1.723, 1.832, 12.066], [3.155, 3.699, 7.917], [9.185, 4.072, 5.657], [4.06, 5.272, 11.336], [2.489, 0.617, 9.69], [0.059, 0.48, 10.563], [7.632, 8.517, 9.518], [2.905, 9.26, 7.649], [4.048, 9.111, 9.921], [5.066, 1.176, 14.411], [2.671, 9.566, 9.223], [1.441, 1.63, 7.352], [7.373, 2.01, 5.836], [2.531, 6.176, 7.367], [7.741, 3.559, 6.288], [5.068, 5.57, 7.646], [2.299, 7.861, 5.426], [6.284, 1.317, 8.108], [1.845, 0.958, 13.476], [1.248, 2.837, 9.658], [9.169, 8.979, 9.595], [4.855, 1.016, 10.821], [7.936, 0.26, 12.421], [8.574, 0.166, 7.378], [7.963, 10.205, 13.974], [7.752, 3.458, 7.943], [5.226, 9.914, 10.685], [6.992, 2.489, 8.982], [5.225, 2.552, 11.108], [7.949, 1.742, 11.727], [7.122, 0.737, 6.851], [2.515, 6.272, 5.749], [0.587, 4.054, 7.372], [2.663, 10.089, 13.17], [5.805, 3.255, 9.766], [3.594, 5.51, 9.794], [2.121, 0.061, 5.448], [1.067, 1.28, 5.783], [7.089, 6.318, 11.741], [4.037, 5.784, 5.272], [10.129, 0.573, 5.449], [1.331, 8.811, 9.713], [3.575, 5.255, 8.201], [0.416, 9.106, 6.873], [9.02, 2.713, 12.433], [7.108, 8.424, 6.452], [7.388, 7.023, 13.175], [5.492, 5.781, 6.086], [1.964, 9.177, 6.323], [6.616, 9.727, 9.882], [5.347, 9.312, 12.151], [1.657, 3.068, 8.089], [7.347, 8.009, 8.012], [1.359, 1.447, 10.501], [7.357, 7.298, 10.511], [6.373, 9.893, 6.293], [2.992, 5.8, 12.38], [4.111, 3.59, 11.666], [10.474, 9.328, 10.468], [0.985, 2.749, 5.074], [1.237, 5.369, 5.201], [7.975, 1.834, 10.115], [6.233, 7.219, 5.82], [6.572, 4.59, 5.76], [0.334, 4.105, 5.772], [8.1, 5.044, 11.568], [2.588, 5.805, 15.359], [2.52, 8.321, 21.83], [0.758, 3.388, 23.645], [4.269, 7.207, 22.117], [6.015, 5.801, 21.631], [0.922, 2.026, 19.9], [4.209, 1.767, 20.051], [7.774, 0.581, 23.582], [5.753, 0.691, 19.281], [4.265, 3.392, 23.643], [0.764, 0.579, 23.588], [4.263, 1.956, 22.118], [7.642, 3.389, 16.698], [0.769, 7.205, 22.123], [9.143, 5.753, 19.413], [7.761, 3.39, 23.641], [8.561, 9.994, 17.255], [9.111, 9.149, 14.458], [4.655, 5.669, 17.981], [4.98, 8.066, 17.201], [9.512, 4.54, 23.218], [2.334, 7.167, 17.643], [5.967, 7.192, 18.933], [2.508, 0.544, 21.633], [8.354, 2.298, 18.191], [1.746, 4.728, 18.57], [6.678, 9.37, 16.787], [2.511, 4.539, 23.218], [2.476, 0.768, 19.578], [6.013, 3.072, 21.823], [2.466, 6.273, 19.496], [4.262, 5.831, 23.584], [0.759, 1.954, 22.116], [4.276, 8.64, 23.645], [5.996, 4.205, 17.62], [0.691, 6.976, 20.039], [6.014, 4.541, 23.212], [7.769, 8.64, 23.643], [6.02, 8.324, 21.822], [4.417, 6.475, 15.965], [9.479, 3.745, 18.911], [9.512, 5.8, 21.638], [0.923, 2.992, 18.016], [4.252, 7.821, 14.554], [9.522, 9.792, 23.214], [9.523, 8.322, 21.83], [7.204, 5.487, 18.682], [3.539, 10.052, 15.874], [4.254, 7.206, 20.001], [0.774, 8.637, 23.65], [6.614, 9.535, 14.648], [3.957, 1.52, 16.061], [9.994, 0.084, 15.873], [7.765, 1.956, 22.112], [6.022, 9.789, 23.213], [7.976, 7.386, 19.997], [3.901, 10.049, 18.79], [6.017, 0.548, 21.631], [7.76, 5.833, 23.59], [7.769, 7.207, 22.118], [4.266, 0.581, 23.587], [2.51, 3.068, 21.833], [9.518, 0.547, 21.627], [2.506, 5.796, 21.635], [10.171, 6.587, 15.058], [0.931, 9.217, 16.144], [0.684, 3.982, 16.237], [7.887, 0.968, 19.665], [0.763, 5.829, 23.595], [2.521, 9.79, 23.219], [1.248, 9.793, 18.861], [9.512, 3.074, 21.825], [2.536, 1.99, 14.542], [10.06, 1.608, 17.261], [2.628, 9.138, 17.418], [5.564, 5.775, 11.636], [7.471, 7.545, 16.598], [6.54, 9.222, 18.888], [9.3, 9.485, 19.487], [0.435, 0.535, 14.097], [8.056, 6.541, 14.979], [4.81, 3.315, 16.218], [0.919, 8.244, 13.767], [6.708, 2.948, 14.64], [5.736, 0.727, 17.195], [6.495, 2.458, 12.16], [6.136, 5.49, 15.547], [9.87, 6.466, 17.816], [1.964, 4.22, 13.656], [4.58, 9.658, 13.927], [6.35, 2.709, 18.855], [0.097, 4.825, 12.636], [0.857, 5.91, 16.572], [2.492, 1.754, 17.646]]}, "run_times": ["melt and quench of 2 cells with the learned potential PET-MAD, 64 runs (166 atoms): 2,901 to 5,282 s each on 4 vCPUs (AMD EPYC, Intel Xeon).", "r²SCAN relaxation, 128 runs (166 atoms): 140 to 1,942 s each on 16 vCPUs (AMD EPYC, Intel Xeon).", "HSE06 single point, 4 runs (166 atoms): 425 to 568 s each on 16 vCPUs (AMD EPYC)."]}